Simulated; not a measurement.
{"formula": "Ba2SiSe5", "space_group": "Cm", "property": "piezoelectric response", "method": {"name": "r²SCAN+rVV10, from the Berry phases and stresses of strained cells, the Born charges and the vibrations at Γ, at 0 K, with the response to a field in r²SCAN", "program": "dft", "known_error": "In our tests of r²SCAN on three crystals like wurtzite, d₃₃ was 2 to 20% from the measured one, and a soft crystal's coefficients, or those whose electrons' and atoms' parts largely cancel, can be much further off."}, "notes": ["The coefficients are the independent ones of one domain, in Voigt's notation, with x along a and y in the plane of a and b. e is for a held strain, and d for a free crystal. Both change sign in the inverted crystal.", "The remaining notes are on the crystal's structure and ground state.", "The gap in r²SCAN+rVV10 is typically 20 to 30% too narrow, by our tests."], "caution": "Some of these results are doubtful; see the notes after them.", "values": {"largest_longitudinal_e_C_per_m2": 0.93, "largest_longitudinal_d_pC_per_N": 24.3, "largest_shear_d_pC_per_N": null, "size_of_hydrostatic_d_pC_per_N": 8.6, "largest_longitudinal_g_mV_m_per_N": 175, "largest_thickness_coupling_k2_percent": 10.7, "largest_shear_thickness_coupling_k2_percent": null, "largest_clamped_film_e31f_C_per_m2": 0.75, "largest_harvesting_figure_GPa": 4.7, "e_C_per_m2": {"e11": 0.21, "e12": 0.12, "e13": 0.21, "e15": -0.13, "e24": -0.26, "e26": -0.45, "e31": 0.15, "e32": 0.09, "e33": -0.79, "e35": 0.31}, "d_pC_per_N": null, "elastic_constants_GPa": {"C11": 51.4, "C12": 24.1, "C13": 25.1, "C22": 72.0, "C23": 12.7, "C33": 49.4, "C44": 7.3, "C55": 7.2, "C66": 13.8, "C15": 2.3, "C25": 2.7, "C35": -7.9, "C46": -2.0}}, "structure": {"cell": {"a": 8.641, "b": 10.476, "c": 7.072, "beta": 130.83}, "sites": [["Ba", "4b", 0, 0.2386, 0], ["Si", "2a", 0.1304, 0, 0.6521], ["Se", "2a", 0.3118, 0, 0.0674], ["Se", "2a", 0.3474, 0, 0.5579], ["Se", "2a", 0.6891, 0, 0.9431], ["Se", "4b", 0.4771, 0.3085, 0.5077]], "relaxed_in": "r²SCAN+rVV10", "starting_structure": "a calculated one from the Alexandria database"}, "ground_state": {"method": "r²SCAN+rVV10", "program": "dft", "energy_above_hull_meV_per_atom": 88, "magnetic_order": "none"}, "notes_on_the_results": {"notes": ["The longitudinal e is largest in size along (x, y, z) = (−0.32, 0.00, 0.95), at −0.93 C/m². Of that, −0.18 comes from the electrons with the atoms held, and −0.75 from the atoms' shifts, to which the vibration at 48 cm⁻¹ (49% Ba and 49% Se, by kinetic energy) gives −0.48.", "A plate's most nearly longitudinal thickness vibration has a coupling k² of up to 10.7%, with the plate's normal along (x, y, z) = (−0.30, 0.00, 0.95). Along it, the static permittivity with the cell held is 14.5, and the stiffness against stretching is 56 GPa. A shear thickness vibration's k² is too unsure to count as a result, since a small error in the forces would change it by more than a quarter.", "In a film that its substrate holds in the plane, the transverse coefficient e₃₁,f, which is the charge on its faces for a stretch in the plane, is up to 0.75 C/m² in size, with the film's normal along (x, y, z) = (0.41, 0.80, 0.44). With that normal, e₃₁,f is +0.75 C/m² for a stretch along (x, y, z) = (0.81, −0.54, 0.23), against +0.10 for one across that. Of the +0.75, −0.10 comes from the electrons with the atoms held, and +0.85 from the atoms' shifts, to which the vibration at 36 cm⁻¹ (54% Ba and 46% Se, by kinetic energy) gives +0.56. The harvesting figure e₃₁,f²/ε is up to 4.7 GPa, with the normal along (x, y, z) = (0.48, 0.80, 0.37), where e₃₁,f is 0.74 C/m² in size and the film's relative permittivity is 13.2.", "The strain coefficients d are too unsure to count one by one, since together they would change by more than a quarter with C₁₁, C₂₂, … C₆₆ each 1 GPa stiffer and the vibrations stiffer by their likely error. Most of that change comes from the vibrations, the lowest of which is at 36 cm⁻¹. So stiffened, the largest shear coefficient would be 41.3 pC/N. The largest longitudinal d is less sensitive, and is 24.3 pC/N in size, with the field along (x, y, z) = (0.28, 0.78, 0.56). A plate's largest voltage coefficient g is less sensitive, and is 175 mV m/N in size, with the field along (x, y, z) = (0.37, 0.78, 0.50). The hydrostatic coefficient, which is the polarisation that an equal pressure on all sides gives, is less sensitive, and is 8.6 pC/N in size.", "Those oversensitive figures came out as follows: the shear k² 18.5% and the largest shear coefficient 60.6 pC/N."]}, "run_times": {"this_property": ["r²SCAN+rVV10 finite-difference Γ-point phonons with their ground state (8 atoms, 90 k-points): 3.2 min on 16 vCPUs (Intel Xeon).", "r²SCAN DFPT permittivity and Born charges with their ground state (8 atoms, 90 k-points, further k-points of its own for the field's response): 50 s on 16 vCPUs (Intel Xeon).", "r²SCAN+rVV10 single point with Berry-phase polarisation, 5 runs (8 atoms, 5×5×5 k-mesh): 36 to 38 s each on 4 vCPUs (Intel Xeon), summing to 3.0 min.", "r²SCAN+rVV10 single point with Berry-phase polarisation, 4 runs (8 atoms, 5×5×5 k-mesh): 16 to 26 s each on 16 vCPUs (Intel Xeon), summing to 82 s.", "Together these used 99 vCPU-minutes."]}}